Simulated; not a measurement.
{"formula": "C26H34Br2N2", "space_group": "P-1", "property": "effective masses", "method": {"name": "r²SCAN+rVV10 without spin–orbit coupling or phonons, as the bare bands' conductivity masses, averaged over each edge's carriers at 300 K", "program": "The DFT code and BoltzTraP2 26.3.1"}, "notes": ["A carrier's mass is the harmonic mean over directions.", "The distance to the next band is the least at one k-point, among the states within 0.1 eV of the edge.", "A density-of-states mass gives the effective density of states at 300 K, and can lie under the conductivity mass where a band isn't parabolic.", "Values are capped at 50 mₑ. A heavier mass is only rough, and the interpolation's noise can make it far too light.", "Coordinates of k are in the reciprocal axes of the conventional cell.", "The remaining notes are on the crystal's structure and ground state.", "In a crystal of molecules, the gap in r²SCAN+rVV10 was typically 35 to 45% narrower than by G₀W₀ in our tests."], "values": {"electron_mass_mₑ": 3.8, "electron_masses_by_direction_mₑ": {"at 15° from [10−1]": 1.6, "at 15° from [101]": 5.7, "normal to the ac plane": "over 50"}, "electron_density_of_states_mass_mₑ": 5.7, "effective_density_of_conduction_states_at_300_K_per_cm3": 3.4e+20, "conduction_bottom_at": "zone-boundary point k = (0.5, 0, 0)", "distance_to_the_next_conduction_band_eV": 0.02, "hole_mass_mₑ": "over 50", "hole_masses_by_direction_mₑ": {"at 14° from the normal to the ac plane": "over 50", "at 15° from [10−1]": "over 50", "at 26° from [101]": "over 50"}, "hole_density_of_states_mass_mₑ": 19, "effective_density_of_valence_states_at_300_K_per_cm3": 2.1e+21, "valence_top_at": "near k = (−0.24, 0.1, 0.45)", "distance_to_the_next_valence_band_eV": 0.09}, "structure": {"cell": {"a": 5.827, "b": 9.838, "c": 10.09, "alpha": 92.92, "beta": 92.54, "gamma": 95.75}, "sites": [["C", "2i", 0.0051, 0.4553, 0.4353], ["C", "2i", 0.0292, 0.547, 0.2069], ["C", "2i", 0.0569, 0.9305, 0.8229], ["C", "2i", 0.0829, 0.957, 0.2249], ["C", "2i", 0.0911, 0.8267, 0.7098], ["C", "2i", 0.1339, 0.533, 0.3315], ["C", "2i", 0.1403, 0.2353, 0.356], ["C", "2i", 0.1489, 0.6136, 0.1086], ["C", "2i", 0.2785, 0.1223, 0.4048], ["C", "2i", 0.3126, 0.0166, 0.2932], ["C", "2i", 0.3614, 0.5903, 0.3576], ["C", "2i", 0.3766, 0.6652, 0.1364], ["C", "2i", 0.4839, 0.6567, 0.2607], ["H", "2i", 0.0179, 0.1034, 0.7049], ["H", "2i", 0.0343, 0.1223, 0.0984], ["H", "2i", 0.0652, 0.6251, 0.0126], ["H", "2i", 0.1124, 0.8865, 0.1417], ["H", "2i", 0.1489, 0.4951, 0.8145], ["H", "2i", 0.1743, 0.5705, 0.604], ["H", "2i", 0.1908, 0.7467, 0.7467], ["H", "2i", 0.0336, 0.2865, 0.5392], ["H", "2i", 0.1928, 0.8773, 0.6337], ["H", "2i", 0.1853, 0.0716, 0.4842], ["H", "2i", 0.2235, 0.9744, 0.8683], ["H", "2i", 0.2396, 0.2894, 0.281], ["H", "2i", 0.3397, 0.2996, 0.7175], ["H", "2i", 0.4075, 0.9352, 0.3315], ["H", "2i", 0.4207, 0.0658, 0.2193], ["H", "2i", 0.4446, 0.1681, 0.4497], ["H", "2i", 0.4491, 0.5842, 0.4538], ["N", "2i", 0.1213, 0.3349, 0.4671], ["Br", "2i", 0.454, 0.2498, 0.9994]], "relaxed_in": "r²SCAN+rVV10", "starting_structure": "a measured one from the Crystallography Open Database"}, "ground_state": {"method": "r²SCAN+rVV10", "program": "dft", "energy_above_hull_meV_per_atom": 160, "magnetic_order": "none"}, "notes_on_the_results": {"notes": ["Electrons, whose edge lies at the zone-boundary point k = (0.5, 0, 0): 1.63 mₑ at 15° from [10−1], 5.71 at 15° from [101] and 130 normal to the ac plane, with a harmonic mean of 3.77. Their density-of-states mass, with all bands and valleys, is 5.74 mₑ. At the edge's own wavevector, the next band lies 0.11 eV higher. Among the states within 0.1 eV of the edge, that vertical distance falls to about 0.02 eV.", "The valence band comes within 0.02 eV of its top at the zone-boundary point k = (0.5, 0, 0) too.", "Holes, whose edge lies at a point near k = (−0.24, 0.1, 0.45): 94 mₑ at 14° from the normal to the ac plane, 180 at 15° from [10−1] and 240 at 26° from [101], with a harmonic mean of 150. Their band comes within 0.02 eV of that edge at the zone-boundary point k = (0.5, 0, 0), where the gap counts as direct. Their density-of-states mass, with all bands and valleys, is 19.2 mₑ. At the edge's own wavevector, the next band lies 0.20 eV lower. Among the states within 0.1 eV of the edge, that vertical distance falls to about 0.09 eV.", "The remaining notes are on the crystal's structure and ground state.", "Its volume ends 5% smaller than in the measured structure from which it began. The calculation leaves out thermal and zero-point expansion."], "on_the_method": {"known_error": "We have no test on crystals of molecules or on bands as narrow as its electrons' and holes', whose masses depend strongly on the functional, and whose real carriers often hop as small polarons."}}, "run_times": {"this_property": ["r²SCAN+rVV10 single point with band energies, 6 runs (64 atoms, 16 k-points): from 12 s (bands at 1 k-point) to 66 s (bands at 302 k-points) on 16 vCPUs, summing to 4.0 min.", "BoltzTraP2, band interpolation and Boltzmann transport (64 atoms, 6 bands, 502 irreducible k-points): 6 s on 4 vCPUs (AMD EPYC).", "Together these used 65 vCPU-minutes."]}}